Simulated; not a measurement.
{"formula": "BaFeGaAl2", "space_group": "P4/mmm", "property": "magnetic ground state among collinear orders", "method": {"name": "r²SCAN", "program": "dft", "known_error": "On metals of V to Ni other than oxides and halides in our tests, it told rightly whether a magnet has a net moment or is an antiferromagnet in 82 of 96, made strong magnets' net moments 14% too large on average, and gave moments to 13 of 22 that have no magnetic order. Its competing phases and elements may have used any of our builds. Put on one zero, their energies agreed within 0.13 meV per atom in nine of ten, but about one magnetic run in fifty ended in another state."}, "notes": ["The moments are spins alone, and a site's is that within a sphere whose radius is about 0.4 of its atom's shortest bond.", "r²SCAN puts the magnetic metals Cr, Fe and Co too low in energy beside many of their compounds, so one that has been made can seem unstable, most of all where that element is among its competing phases.", "Plain r²SCAN's moments in the antiferromagnetic metals that we tested were about right where the measured ones are large, but 1 to 2 μB too high where those are about 2 μB or less. Plain r²SCAN also gives moments, small or large, to many metals that have no magnetic order."], "caution": "Some of these results are doubtful; see the notes after them.", "values": {"magnetic_order": "antiferromagnetic", "kind_of_order_is_decided_in_this_method": true, "net_moment_μB_per_formula_unit": 0.0, "site_moments_μB": {"Fe": [1.61, -1.61]}, "list_of_orders": [{"order": "the ground state's order (spins opposed in all of the Fe–Fe pairs at 4.69 Å and all at 4.73 Å)", "energy_meV_per_magnetic_atom": -51}, {"order": "parallel spins (0.9 μB on Fe)", "energy_meV_per_magnetic_atom": 0}, {"order": "spins opposed in half of the Fe–Fe pairs at 4.69 Å and all at 4.73 Å (1.2 μB on Fe)", "energy_meV_per_magnetic_atom": 1.5}, {"order": "spins opposed in none of the Fe–Fe pairs at 4.69 Å and all at 4.73 Å (1.2 μB on Fe)", "energy_meV_per_magnetic_atom": 17.4}]}, "structure": {"cell": {"a": 4.723, "c": 4.745}, "sites": [["Ba", "1a", 0, 0, 0], ["Fe", "1d", 0.5, 0.5, 0.5], ["Ga", "1c", 0.5, 0.5, 0], ["Al", "2e", 0, 0.5, 0.5]], "relaxed_in": "r²SCAN", "starting_structure": "a calculated one from the Alexandria database"}, "ground_state": {"method": "r²SCAN", "program": "dft", "energy_above_hull_meV_per_atom": 165}, "notes_on_the_results": {"notes": ["By their coarse meshes of k-points, the list's energies can be several meV off.", "Spins are opposed in all of the Fe–Fe pairs at 4.72 Å and in all at 4.75 Å. The spins form alternating (111) layers, 2.7 Å apart.", "This is the lowest state found from 12 collinear starts. The list's distances and energies, per Fe, are from rougher runs with fewer k-points, on the structure relaxed from parallel spins. With the two compared states relaxed and with the full k-points, this state lies 59 meV per Fe below parallel spins. The list leaves out further states, from +23 up."]}}